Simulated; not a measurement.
{"formula": "Au(AsF6)F", "space_group": "Imma", "property": "electronic permittivity and Born charges", "method": {"name": "HSE06 perturbation theory, with the ions held, on the structure from r²SCAN, in its magnetic order", "program": "dft", "known_error": "In our tests of HSE06 on 15 magnetic insulators, beside four in which it gave no value or didn't finish, the electronic permittivity was typically 6% from the measured one, and no crystal's mean error was much over 10%, except in two compounds of Eu, whose values were 20 and 51% too high, but no tested crystal had a moment on a 4d or 5d metal."}, "notes": ["The indices and the reflectance, at normal incidence, hold well below the gap and above the vibrations, and the polarisability is by Clausius and Mossotti's relation. A single permittivity is a mean over directions, and the single index and the reflectance follow from the mean electronic permittivity. The principal indices are listed lowest first, and the birefringence is their spread.", "Tensors have x along a and y in the plane of a and b, and a Born tensor is that of the atom at its site's listed position, with a row for each direction of the field. An element's sites are numbered in the structure's order.", "The values leave out spin–orbit coupling.", "The remaining notes are on the crystal's structure and ground state.", "With spin–orbit coupling a gap in r²SCAN is usually too narrow, so it needn't be nearer the real one than the gap without.", "r²SCAN can choose the wrong magnetic order, or give one to a crystal that really has none."], "caution": "Some of these results are doubtful; see the notes after them.", "values": {"electronic_permittivity": 2.26, "refractive_index": 1.5, "principal_refractive_indices": [1.41, 1.461, 1.627], "birefringence": 0.217, "reflectance_below_the_gap": 0.04, "electronic_polarisability_Å3_per_formula_unit": 10.1, "electronic_permittivity_tensor": [[2.65, 0, 0], [0, 2.13, 0], [0, 0, 1.99]], "born_charges_e": [{"site": "Au", "mean": 2.51, "tensor": [[3.4, 0, -0.35], [0, 2.21, 0], [0.14, 0, 1.94]]}, {"site": "As", "mean": 4.04, "tensor": [[4.15, 0, 0], [0, 4.66, 0.16], [0, 1.08, 3.31]]}, {"site": "F1", "mean": -1.09, "tensor": [[-2.47, 0, 0], [0, -0.36, 0], [0, 0, -0.43]]}, {"site": "F2", "mean": -0.81, "tensor": [[-0.66, 0, 0], [0, -0.75, -0.15], [0, -0.18, -1.03]]}, {"site": "F3", "mean": -0.96, "tensor": [[-0.94, -0.47, -0.12], [-0.5, -1.25, -0.25], [-0.19, -0.41, -0.69]]}]}, "structure": {"cell": {"a": 7.406, "b": 11.094, "c": 6.972}, "sites": [["Au", "4c", 0.25, 0.25, 0.25], ["As", "4a", 0, 0, 0], ["F", "4e", 0, 0.25, 0.3691], ["F", "8h", 0, 0.0105, 0.2457], ["F", "16j", 0.1672, 0.1121, 0.9884]], "relaxed_in": "r²SCAN", "starting_structure": "a guess, made by putting other elements into another crystal's structure, and relaxing or resizing it with learned potentials"}, "ground_state": {"method": "r²SCAN", "program": "dft", "energy_above_hull_meV_per_atom": 16, "magnetic_order": "antiferromagnetic"}, "notes_on_the_results": {"notes": ["Where the gap without exact exchange is narrow or closed, as it is here, HSE06's electronic permittivity can be far off.", "The structure's stability wasn't tested in HSE06. In r²SCAN a vibration at Γ is imaginary, at 71i cm⁻¹.", "The remaining notes are on the crystal's structure and ground state.", "Another structure of this formula, one built by analogy with a form of HgAsF₇, in space group P2_1/c, lies 13 meV per atom below the crystal.", "Without a U, the gap in r²SCAN of a compound with moments on an open d shell can be several times too narrow."]}, "run_times": {"this_property": ["HSE06 single point (18 atoms, 32 k-points, spin-polarised): 85 s on 16 vCPUs (Intel Xeon).", "HSE06 DFPT permittivity and Born charges with their ground state (18 atoms, 32 k-points, further k-points of its own for the field's response, spin-polarised): 12 min on 32 vCPUs (Intel Xeon).", "Together these used 6.8 vCPU-hours."]}}